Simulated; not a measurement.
{"property": "core-level binding energies and their shifts (XPS)", "surface": "bare Co(0001)", "species": "What this step leaves on the surface.", "step": "Further dissociation, on bare Co(0001): first SiH₄ dissociates at its bond to H; then the fragment gives H to the face; and in this step the fragment gives H to the face", "equation": "SiH₂* → SiH* + H*", "notation": "A star marks what is bound to the surface.", "molecules": ["SiH₄, silane"], "structure_from": "r²SCAN+rVV10 in our DFT code relaxed it, after a search with a learned potential. In that functional the step's energy is -0.20 eV, where a negative one is downhill. That doesn't show that the step occurs, and the product may have lower forms.", "series": ["Core levels after a step on several surfaces: first SiH₄ dissociates at its bond to H; then the fragment gives H to the face; and in this step the fragment gives H to the face, changing the surface", "Core levels after a step on bare Co(0001): SiH₄ loses one H after another, the first as it arrives from the gas, changing the number of ligands already lost"], "slab": "The slab was cut from the bulk crystal, with 4 atomic layers. The lowest 2 are held at the bulk's places. Here its cell has 64 Co, Si and 4 H in all, on 0.84 nm², which makes 1.19 of the added species per nm².", "definition": "A binding energy is the energy that takes one electron out of that atom's core shell, with the other electrons relaxed and the nuclei held, as in the main line of an X-ray photoelectron spectrum (XPS). It counts from the Fermi level. For a shift from a gas, the clean face's work function is added. A shift is this line less the other, so that a positive one is a higher binding energy. Its initial-state part is the change in the depth of the shell's Kohn–Sham level without a hole, and its final-state part is the rest, which is negative where the hole is better screened. Satellites, multiplets and vibrations are left out.", "method": "Plane-wave PAW DFT in VASP 6.6.1, in r²SCAN, RPBE and PBEsol, all on that one structure, with a cutoff of 450 eV, real-space projectors, Gaussian smearing of 0.15 eV, a shifted 3×3 mesh, and the Coulomb kernel cut off across the vacuum. The PAW files are Co, Si_GW and H. Each energy is the difference of two self-consistent total energies, with and without the hole (ΔSCF). The hole is spherical and has no spin, and the rest of the core is frozen. The runs are spin-polarised, with a free moment. The electron goes to the Fermi level. Our own classical correction, for a charge and its mirror image with the calculated dipole, takes out the repulsion of the hole's periodic images. Charges are Bader's, from critic2, and count the hole's own. They're only a rough guide to a shift, since a hole makes its atom's basin swell, and the border between two atoms of one element moves easily. So a species' gain of Bader electrons overstates what the hole draws from the slab, most of all where its atom is bonded to the surface. A bond here is a distance within about 0.4 Å of the sum of two covalent radii. For H that is 0.3 Å, so a line's fragment may be named without an H that bridges to the surface.", "scale": "The calculation gives only differences, so each functional is made to match one measured line of each element, which no shift depends on: Si 2p3/2 at 107.1 eV in SiH4 gas (our estimate from the 107.3 eV that Ozaki et al., 2016 give for Si 2p, which we take for the doublet's centre); Co 2p3/2 at 778.06 eV from the Fermi level in CoTe₂ (as given by Shelke et al., 2025).", "known_errors": "Our lab check was on faces of metals, clean and with atoms or small molecules. r²SCAN missed 19 measured shifts of the substrate's own top atoms by 0.07 eV on average, or 20% of their mean size (RPBE by 0.06 eV and PBEsol by 0.06 eV), and by 0.1 at most, and had the right sign in 15 of the 15 of 0.2 eV or more. It missed 34 binding energies by 0.20 eV on average, or 0.05% (RPBE by 0.26 eV and PBEsol by 0.27 eV), and by 0.7 at most. In a change of those from one species or surface to another it missed by 0.29 eV, or 23% of the changes' mean size. That met our own marks. It had no case like this one, with such a species on this sort of substrate, so these values' errors may be larger. The scale of Co is set in a metallic crystal, and carries over to other materials less well. On such scales r²SCAN's binding energies of gases were off from measurements by -0.1 to +0.1 eV for Sn, -1.2 to -0.3 eV for Ti, -1.1 to -0.3 eV for Cr, +0.3 to +0.4 eV for Fe and +0.2 to +0.9 eV for Co (at most 0.3%), and no other element was tested. A distance between such a line and another element's has that error too, and shifts between like compounds should be surer. On the molecules by which we chose the PAW files, r²SCAN's shifts differed on average from those of all-electron PySCF, whose whole core relaxes, by 0.18 eV for Si (7%; 6 molecules; 0.11 eV in the final-state part alone) and 0.04 eV for Co (5%; 2 molecules; 0.17 eV in the final-state part alone). In tests on Al, Cu or Ru, a line moved by 0.02 eV on average and 0.07 at most with the holes twice as far apart, at the same coverage (6 holes, in PBEsol); by 0.01 eV on average and 0.02 at most with a finer k-mesh (6 holes, in PBEsol); by 0.04 eV on average and 0.14 at most with a cutoff of 600 eV and exact projectors (6 holes, in r²SCAN). At the top of a tall species the holes' distance moved one by 0.11 eV. No thicker slab of a metal was tested. No shift of a surface species from a free molecule was checked against measurements, and such a one also has the error of the face's vacuum level. The lines are for this coverage, and include the field of the species in the other cells. In three PBEsol tests outside metals, a quarter of the coverage moved a line by 0.14 to 0.37 eV, or 14 to 27% of the species' change to the vacuum level. A line also depends on its structure: bonds 0.02 Å shorter moved one molecule's Hf 4f by 0.22 eV.", "substrate": {"about": "Its own lines are of a hole in a supercell of 36 atoms of the bulk crystal, at the slab's calculated lattice. The scales' crystals have lattices of their own, so even a pure metal's line can differ a little from the one that sets its scale.", "binding_energy_eV": {"Co 2p3/2": {"r²SCAN": 778.42, "RPBE": 778.29, "PBEsol": 778.35}}, "clean_face's_work_function_eV": {"r²SCAN": 5.01, "RPBE": 4.78, "PBEsol": 5.1}, "work_function_with_the_species_in_r²SCAN_eV": 4.6}, "lines": [{"line": "Si 2p3/2", "atom": "Si1", "which_is": "Si in SiH, bonded to H, and to 3 Co of the surface", "atoms_like_it_with_itself": 1, "bond_lengths_ang": {"H": [1.49], "surface Co": [2.21, 2.21, 2.21]}, "height_over_the_clean_face's_outermost_heavy_atom_ang": 1.8, "binding_energy_eV": {"r²SCAN": 99.05, "RPBE": 99.14, "PBEsol": 99.25}, "shifts": [{"from": "free SiH4's Si bonded to 4 H", "eV": {"r²SCAN": -3.04, "RPBE": -3.18, "PBEsol": -2.74}, "initial-state_part_in_r²SCAN_eV": 1.28, "final-state_part_in_r²SCAN_eV": -4.32}], "in_r²SCAN": {"bader_charge_without_and_with_the_hole_e": [1.05, 0.04], "species'_gain_of_bader_electrons_with_the_hole": 1.67, "correction_for_the_hole's_images_already_included_eV": 0.0}}, {"line": "Co 2p3/2", "atom": "Co2", "which_is": "surface Co bonded to H and 9 Co, and to Si of the species", "atoms_like_it_with_itself": 3, "bond_lengths_ang": {"H": [1.67], "Co": "2.45 to 2.53", "species Si": [2.21]}, "height_over_the_clean_face's_outermost_heavy_atom_ang": 0.1, "doubt": "The atom has a moment, so its measured line is split by the hole's spin, and this is only about the mean of those parts.", "binding_energy_eV": {"r²SCAN": 778.42, "RPBE": 778.25, "PBEsol": 778.28}, "shifts": [{"from": "the substrate's own line", "eV": {"r²SCAN": 0.01, "RPBE": -0.04, "PBEsol": -0.07}, "initial-state_part_in_r²SCAN_eV": -0.03, "final-state_part_in_r²SCAN_eV": 0.04}], "in_r²SCAN": {"bader_charge_without_and_with_the_hole_e": [-0.12, -0.18], "moment_without_and_with_the_hole_muB": [1.45, 0.16], "correction_for_the_hole's_images_already_included_eV": 0.0}}, {"line": "Co 2p3/2", "atom": "Co3", "which_is": "surface Co bonded to H and 9 Co", "atoms_like_it_with_itself": 6, "bond_lengths_ang": {"H": [1.78], "Co": "2.40 to 2.48"}, "height_over_the_clean_face's_outermost_heavy_atom_ang": 0.0, "doubt": "The atom has a moment, so its measured line is split by the hole's spin, and this is only about the mean of those parts.", "binding_energy_eV": {"r²SCAN": 778.41, "RPBE": 778.16, "PBEsol": 778.19}, "shifts": [{"from": "the substrate's own line", "eV": {"r²SCAN": -0.01, "RPBE": -0.14, "PBEsol": -0.16}, "initial-state_part_in_r²SCAN_eV": -0.02, "final-state_part_in_r²SCAN_eV": 0.01}], "in_r²SCAN": {"bader_charge_without_and_with_the_hole_e": [0.07, -0.05], "moment_without_and_with_the_hole_muB": [1.85, 0.48], "correction_for_the_hole's_images_already_included_eV": 0.0}}], "agreement_of_the_functionals": {"shifts_whose_sign_they_agree_on": 1, "shifts_whose_sign_they_disagree_on": 0, "other_shifts_within_0.1_eV_of_zero_in_one_or_more": 2, "their_mean_span": "0.22 eV, or 22% of the shifts' mean size"}, "clean_face's_top_atoms'_binding_energies_in_r²SCAN_eV": ["Co bonded to 9 Co, 0.0 Å deep: 778.28", "Co bonded to 12 Co, 1.9 Å deep: 778.47"], "structure": {"about": "In Å, with z along the outward normal. The atoms with lines are numbered, and the rest of the species and the slab's nearest atoms follow.", "cell_ang": [[9.853, 0.0, 0.0], [-4.927, 8.533, 0.0], [0.0, 0.0, 20.0]], "atoms": ["Si1 0.00 0.00 0.00", "Co2 0.01 -1.46 -1.67", "Co3 -3.70 0.71 -1.77", "H 0.00 0.00 1.49", "H 0.01 -2.84 -0.72", "H -2.45 1.41 -0.72", "Co 1.27 0.72 -1.67", "Co -1.26 0.73 -1.67", "Co -4.92 1.42 -3.71", "Co -3.69 -0.71 -3.71", "Co -2.46 1.42 -3.71", "Co -6.14 0.71 -1.77", "Co -4.92 -1.42 -1.81", "Co -1.24 -3.57 -1.76", "Co 1.25 -3.57 -1.77", "Co -4.92 2.84 -1.79", "Co 1.23 -0.71 -3.67", "Co 0.00 -2.84 -3.71", "Co -1.22 -0.71 -3.67", "Co -2.47 -1.43 -1.77", "Co 2.48 -1.43 -1.77", "Co -2.46 2.86 -1.77", "H 2.46 1.41 -0.72", "Co 0.00 2.85 -1.77", "Co -6.16 -0.71 -3.71", "Co -3.69 3.55 -3.71", "Co 2.46 -2.84 -3.71", "Co -2.46 -2.84 -3.71"]}, "run_times": ["the ground state of a slab in VASP, in PBEsol and then RPBE and then r²SCAN (69 atoms): 4,179 s on 16 vCPUs (AMD EPYC).", "a core hole of a slab in VASP, in PBEsol and then RPBE and then r²SCAN, 3 runs (69 atoms): 3,728 to 6,719 s each on 16 vCPUs (AMD EPYC, Intel Xeon)."]}